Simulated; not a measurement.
{"material": "amorphous Ga₈Te₇₁Se₂₁", "family": "selector and phase-change alloys", "design": {"base": "Te", "second": "Ga", "second_percent": 8, "third": "Se", "third_percent": 21, "fourth": null, "fourth_percent": 0}, "nominal_atomic_percent": {"Ga": 8.0, "Se": 21.0, "Te": 71.0}, "method": "One cell of this glass. A learned potential (a NEP) made a melt of about 100 atoms at 1400 K. The DFT code then cooled it on r²SCAN+rVV10's own forces, from 1200 to 300 K at 14 K/ps under 0.3 GPa, at Γ, with large-core PAW datasets, a cutoff of 300 eV, a smearing of 0.15 eV, steps of 10 fs and a loose convergence of the electrons. It then relaxed the atoms and the volume at 0 K, with its usual datasets. One cell's values scatter about the glass's. The load was chosen to bring six trial glasses near their measured densities when a learned potential cooled them. So fast a quench leaves more disorder than a real glass has, and the composition may really crystallise or unmix. The DFT code calculated the cells in r²SCAN+rVV10 at Γ, without spin. A cell counts as relaxed if no force is over 0.15 eV/Å. A learned potential proposes how the ions follow a strain or a field, and directions in which it slides are pinned. That can leave one cell's modulus a fifth too high. The moduli are Voigt's averages, an upper bound. Neighbours are counted within 0.4 Å of the sum of their covalent radii but not across four-membered rings, and their means are over the atoms. The mean bond length averages each kind of bond's median. The formation energy is from the elements' crystals, in the same build and at the same cutoff but on their own k-meshes, with no correction. The electrons' responses are plain r²SCAN's. ε∞ and the Born charges are by perturbation theory, on a shifted 2×2×2 mesh. The spectrum is the DFT code's, of independent electrons on a 2×2×2 mesh, with the empty bands raised by HSE06's shift. Tauc's line is fitted where α is 100,000 to 400,000 per cm. The index is at 1550 nm, from that spectrum alone. The index leaves out the defects' absorption, below the Tauc gap or under 0.25 eV in r²SCAN. From that cut up to the foot of the range of Tauc's fit, or to 0.2 eV above the cut if that is higher, ε₂ is capped by a curve of Tauc's form, (1 − cut/E)², which is scaled to meet the spectrum there, so that ε₂ falls to zero with no step. That shape is a choice. The cut, and the share of ε₂ that the cap keeps, are the whole glass's. A nearly gapless cell's index can be a fifth from the others'. In plain r²SCAN this cell's gap is 0.40 eV at Γ, but 0.04 eV on the spectrum's mesh, so a gap at Γ overstates its band gap.", "check_against_measurements": "None of these values has been checked against measurements.", "atoms_in_the_cell": {"Ga": 8, "Se": 21, "Te": 71}, "density_g_per_cm3": 5.391, "youngs_modulus_gpa": null, "mean_coordination": 2.34, "mean_bond_length_angstrom": 2.691, "formation_energy_ev_per_atom": -0.008, "refractive_index": 4.102, "tauc_gap_ev": 0.672, "bulk_modulus_gpa": null, "shear_modulus_gpa": null, "hse06_gap_between_levels_at_gamma_ev": 0.532, "failures": ["It gave no response to a field. Its gap in r²SCAN is under 0.25 eV, at Γ or on a 2×2×2 mesh, which is too narrow for a response to a field."], "structure_relaxed_by_dft": {"cubic_cell_side_angstrom": 15.144, "positions_angstrom": {"Ga": [[1.151, 4.158, 0.052], [14.024, 11.087, 3.076], [8.884, 2.376, 3.849], [8.237, 14.217, 3.489], [4.243, 11.87, 0.927], [9.339, 3.783, 11.578], [4.169, 11.833, 9.085], [3.267, 8.321, 10.469]], "Se": [[5.106, 9.832, 10.077], [0.767, 10.912, 1.577], [8.173, 1.733, 11.187], [13.082, 4.212, 5.8], [9.295, 0.75, 2.128], [0.816, 5.981, 13.64], [1.481, 14.69, 7.05], [9.98, 1.572, 5.887], [3.554, 13.884, 3.792], [0.385, 14.18, 12.875], [4.617, 1.854, 7.54], [8.487, 6.805, 14.884], [14.906, 3.891, 8.835], [14.273, 9.559, 4.901], [4.476, 12.089, 6.707], [7.958, 5.723, 11.301], [13.099, 13.217, 9.867], [1.219, 8.946, 11.546], [11.921, 11.055, 1.872], [3.47, 9.924, 14.852], [14.103, 13.222, 4.267]], "Te": [[12.05, 7.089, 0.634], [2.308, 0.664, 4.975], [5.958, 13.396, 14.65], [3.665, 6.662, 1.409], [6.206, 2.377, 4.051], [10.889, 8.854, 2.493], [3.205, 1.117, 1.242], [9.852, 4.776, 7.755], [5.684, 11.048, 2.985], [5.117, 8.502, 7.158], [5.9, 0.672, 1.341], [14.119, 0.87, 9.396], [3.574, 4.336, 7.724], [4.325, 6.47, 12.02], [1.724, 12.424, 9.706], [11.486, 11.025, 6.628], [11.487, 4.084, 10.014], [3.02, 9.421, 3.84], [10.402, 3.871, 13.969], [15.078, 1.859, 2.836], [7.502, 7.073, 7.835], [15.034, 7.31, 3.849], [8.069, 12.158, 1.946], [7.829, 13.595, 7.37], [12.787, 1.865, 4.444], [2.64, 7.344, 8.089], [3.185, 0.357, 8.96], [5.674, 13.833, 10.266], [6.04, 4.756, 9.873], [0.398, 1.338, 11.896], [13.331, 7.622, 7.805], [6.25, 14.929, 5.132], [5.636, 4.675, 1.618], [13.24, 10.66, 10.275], [12.467, 5.853, 3.976], [13.155, 9.999, 12.929], [4.606, 7.221, 4.674], [13.987, 14.174, 15.058], [12.957, 4.667, 13.157], [12.029, 14.343, 3.139], [9.458, 11.528, 8.486], [2.867, 2.561, 14.008], [14.606, 7.89, 1.081], [11.472, 6.845, 11.626], [7.725, 3.098, 8.18], [13.853, 3.3, 0.714], [9.09, 9.147, 11.864], [2.073, 4.91, 11.674], [9.912, 13.326, 11.183], [11.454, 1.155, 9.886], [1.028, 3.965, 6.62], [12.378, 1.083, 14.401], [2.179, 11.26, 12.203], [10.119, 14.16, 5.494], [8.779, 8.247, 5.683], [6.996, 8.51, 0.909], [15.04, 6.454, 9.619], [13.464, 12.952, 7.169], [5.754, 9.549, 13.747], [8.14, 1.182, 13.67], [7.614, 11.814, 11.338], [10.573, 10.394, 13.794], [6.838, 4.907, 14.322], [11.11, 8.41, 9.365], [4.065, 14.074, 12.636], [7.654, 6.461, 3.806], [1.994, 13.222, 1.698], [2.263, 10.919, 6.028], [10.034, 14.292, 13.829], [9.72, 4.681, 2.938], [1.887, 4.783, 2.506]]}}, "notes_on_the_results": {"why_null": "Values of youngs_modulus_gpa, bulk_modulus_gpa and shear_modulus_gpa that aren't known to be sound are left out."}, "run_times": ["melt and quench on a learned NEP in LAMMPS, and an anneal on PET-MAD-S 1.6, of which only 4 hot melts are used here, 6 runs (100 atoms): 960 to 1,255 s each on 4 vCPUs (AMD EPYC).", "r²SCAN+rVV10 dynamics in the DFT code, for one of a quench's four stages, 16 runs (100 atoms): 189 to 289 s each on one H100.", "r²SCAN+rVV10 relaxation, 4 runs (100 atoms): 617 to 1,636 s each on 8 vCPUs (Intel Xeon).", "r²SCAN optical spectrum and HSE06 levels in the DFT code, 4 runs (100 atoms): 149 to 556 s each on 16 vCPUs (AMD EPYC, Intel Xeon).", "r²SCAN+rVV10 elastic constants in the DFT code, with the ions' moves proposed by the learned potential PET-MAD-S 1.6, 4 runs (100 atoms): 248 to 352 s each on 16 vCPUs (AMD EPYC, Intel Xeon).", "r²SCAN response to a field in the DFT code, 3 runs (100 atoms): 25 to 37 s each on one H100.", "r²SCAN+rVV10 force constants in the DFT code, along moves proposed by the learned potential PET-MAD-S 1.6, 3 runs (100 atoms): 119 to 295 s each on 16 vCPUs (AMD EPYC, Intel Xeon)."]}